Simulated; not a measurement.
{"formula": "ZrS2", "space_group": "P-3m1", "property": "the optical frequencies, with the atoms that move in each", "method": {"name": "lattice dynamics at Γ, starting from the crystal as relaxed in r²SCAN-L", "program": "VASP 6.6.1", "run_in": "r²SCAN-L", "as_run": ["VASP calculated the vibrations at Γ from displacements in r²SCAN-L, for the relaxed crystal."], "in_general": "The harmonic frequencies at the zone centre of the primitive cell are calculated in the ground state's own method and magnetic order, for a metal or an insulator. They leave out the longitudinal shift, anharmonicity and the rest of the zone, so they can't show that a crystal is stable. Against 15 or more crystals' measurements, r²SCAN's and HSE06's highest frequency was typically 2 or 3% off, more if soft. Our DFT code gives the force constants, or VASP the forces on displaced atoms, from which our own scripts take them. The scripts impose the crystal's symmetry and the acoustic sum rule, and find the modes."}, "notes": ["VASP calculated the vibrations at Γ from displacements in r²SCAN-L, for the relaxed crystal."], "structure": {"cell": {"a": 3.682, "c": 6.055}, "sites": [["Zr", "1a", 0, 0, 0], ["S", "2d", "1/3", "2/3", 0.2375]], "relaxed_in": "r²SCAN-L", "starting_structure": "a calculated one from the Materials Project"}, "values": {"lowest_optical_vibration_at_Γ_in_cm⁻¹": 156, "highest_vibration_at_Γ_without_the_longitudinal_shift_in_cm⁻¹": 324}, "notes_on_the_results": {"notes": ["Optical vibrations at Γ in cm⁻¹, each with the element that has the largest share of its kinetic energy: 156 (×2, 59% S), 249 (×2, 100% S), 314 (100% S), 324 (59% S). In a polar crystal these are the transverse frequencies.", "Each element's frequency in cm⁻¹, if one of its atoms moved in every primitive cell, all in step, with the other atoms held, as a root mean square over sites and directions: Zr 146 and S 229. That leaves out the forces between an atom and its own copies, the nearest 3.7 Å away, so an atom that moved alone could be far faster. The root mean square of all the frequencies at Γ, with the three acoustic ones as zero, is 205 cm⁻¹."]}, "run_times": {"this_calculation": ["VASP, r²SCAN-L forces in one displaced cell for Γ phonons, 4 runs (3 atoms, 243 k-points): 57 to 66 s each on 16 vCPUs, summing to 4.0 min."]}}